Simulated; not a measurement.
{"step": "Si3H8* → SiH3SiHSiH3* + H*", "covered_by": "F*, 18 in the cell, or 14.5 a nm²", "face": "tetragonal WSi₂(112)", "about": "Part of a network of reactions for the thermal atomic layer deposition of WSi2 on itself. The slab was cut from the crystal at rev-vdW-DF2's lattice (a = 3.226, c = 7.858 Å), and is 8.4 Å thick, with its lowest 57% of atoms held and Si outermost. In rev-vdW-DF2 it had the lowest surface energy of 19 endings of 9 low-index faces that aren't polar, each in its smallest cell, at chemical potentials midway between those of the film's equilibria with its two neighbouring solids. In rev-vdW-DF2's tests of this slab with Cl, CO and an adatom, a finer k-mesh than the energies' moved an energy of adsorption by up to 0.005 eV (0.3%), a wider cell (where the site was the same) by 0.04 eV (2.4%), and more held layers by 0.09 eV (5.5%), where the percentages are of those energies' mean size. Its outer atoms shift off their symmetric places, in patterns that lie within 0.02 eV a cell of one another. The film is taken to be this form of the crystal, though it may grow in another, or be amorphous.", "method": "Plane-wave PAW DFT in our DFT code. rev-vdW-DF2 made the structures and vibrations, from starts that learned potentials proposed, and r²SCAN+rVV10, optB88-vdW and RPBE are single points on those structures. optB88-vdW is close kin to rev-vdW-DF2, so their agreement shows little. RPBE has no dispersion, so it binds large fragments too weakly, to the slab and to each other. A star marks what is adsorbed. Energies are electronic, with no zero-point energy unless they say so. PET-MAD ran with D3 dispersion. The slab is W24Si60, with its lowest 48 atoms held, in a cell of 1.24 nm² by 27.5 Å, with a dipole correction. Its k-mesh is 2×2 shifted for structures and 3×3 for energies, which are extrapolated from a Gaussian smearing of 0.2 eV. Each energy had a search for lower electronic states. rev-vdW-DF2's also tested for a magnet, and the other methods have spin only where it found one. In a bond or a structure the slab's atoms are marked (s) and the layer's (l), and z is from the slab's highest atom under the layer alone. Atoms count as bonded within 1.22 times the sum of their covalent radii plus 0.1 Å, and hollows of different stacking aren't told apart. Wavenumbers are with the slab held still, so by the reduced mass the stretch of a bond to one of its atoms is too low, by up to about half where that atom is much the lighter. The layer is held still too, so the stretch of a heavy atom's bond to one of its light atoms can be several times too low. The layer's copies are spectators, and whatever the equation names is added to them. Every structure has that same count, which stay whole on the slab but are arranged anew, and its energy is taken against the layer alone, as its own search arranged it, which needn't be the lowest way. What is added can squeeze the spectators into the rest of a small cell, which can cost more than on a wide face at this coverage. Only a metal atom that is added, bare or in a complex, may bond to spectators, and not if one of its ligands is their like. Any other bond to one counts as another species, and so as another step. Whether such a layer would form, or last at a process's temperature, isn't tested here. Each reactant and product is at its lowest found, in a cell of its own with the whole layer. But Si3H8* was sought by landing the free molecule, so a lower form may lie behind a barrier. A path may pass through such a form, and the values still count from the given one.", "the_layer_alone_in_rev-vdW-DF2": {"copies_by_their_bonds": {"F to 1 Si": 12, "F to 1 Si and 1 W": 4, "F to 2 Si": 2}, "it_rebuilds_the_face": "It moves atoms of the slab by up to about 1.5 Å."}, "search": "The learned potential PET-MAD began 18 scans and 40 guesses with the bonds half made, tried tops in 80 further arrangements of the spectators, and refined the lowest. DFT tried 2 of its lowest paths, and a lower one may exist. Moves between sites, of the spectators too, are taken to be faster than the step.", "known_errors": ["Against 15 barriers of small molecules on Ru, Rh, Ir and NiAl, derived from measurements (three are those of functionals that match molecular beams, one of them RPBE), the mean absolute error was 0.41 eV (46% of the mean size) in rev-vdW-DF2, 0.50 (55%) in r²SCAN+rVV10, 0.35 (39%) in optB88-vdW and 0.16 (18%) in RPBE. On average rev-vdW-DF2 put the 7 from the gas 0.56 eV (77%) too low, the 5 splittings on the surface 0.29 eV (31%) too low and the 3 recombinations 0.28 eV (22%) too high. In rev-vdW-DF2, 29 differences between them of over 0.2 eV (0.87 on average) were 58% off, and 86% had the right sign. So rev-vdW-DF2 missed our pass mark (0.2 eV and 25%, with differences under 50% off and 85% right in sign). RPBE met it. Trends between faces are barely tested. No measured case had a halogen, a precursor or a large ligand, or was on Mo or a silicide.", "That check is of clean faces. Among spectators only two values were checked, water's binding among O on Ru and CO's barrier to burning among O on Rh (with 0.44 of a layer, against the measured 0.5), and the mean absolute error was 0.18 eV (20% of the mean size) in rev-vdW-DF2, 0.33 (37%) in r²SCAN+rVV10, 0.18 (21%) in optB88-vdW and 0.27 (30%) in RPBE. These are too few for a pass.", "A lower arrangement may exist. A fragment that is no step's reactant has seldom had such a start.", "Of 161 random states and tops on covered faces, a search twice as long from another seed found one lower by over 0.1 eV for 29 (18%), by 1.12 eV at most, and only a higher one for 25. It found one for 1 of the 2 that had none.", "In 14 random cases with no spin in the narrower cells, VASP's r²SCAN+rVV10 gave the saddles' heights over their two ends within 0.008 eV of this program's on average (1.0% of their mean size), and 0.04 eV at worst."], "outcome": "The top is a saddle that was converged on DFT's forces, with a negative curvature along its mode. DFT relaxations from its two sides gave the structures before and after it. Those could stop at 0.05 eV/Å, so either may be a shelf and no true minimum.", "top_above_the_reactants_eV": {"covered": {"optB88-vdW": 0.86, "RPBE": 1.46}, "clean": {"rev-vdW-DF2": 0.31, "r²SCAN+rVV10": 0.32, "optB88-vdW": 0.39, "RPBE": 0.42}}, "top_above_the_free_molecule_eV": {"covered": {"r²SCAN+rVV10": 0.15, "optB88-vdW": 0.3, "RPBE": 1.76, "signs": "agree"}, "clean": {"rev-vdW-DF2": -0.23, "r²SCAN+rVV10": -0.2, "optB88-vdW": -0.24, "RPBE": 0.7}}, "top_above_the_products_eV": {"covered": {"rev-vdW-DF2": 1.06, "r²SCAN+rVV10": 1.2, "optB88-vdW": 1.08, "RPBE": 1.05, "range": "0.15 eV, 14% of their mean size (0.14 eV without RPBE)"}, "clean": {"rev-vdW-DF2": 1.63, "r²SCAN+rVV10": 1.81, "optB88-vdW": 1.69, "RPBE": 1.73}}, "reaction_energy_eV": {"covered": {"rev-vdW-DF2": -0.35, "r²SCAN+rVV10": -0.64, "optB88-vdW": -0.22, "RPBE": 0.41, "range": "1.05 eV, 259% of their mean size (0.42 eV without RPBE)", "signs": "differ, but only by RPBE's"}, "clean": {"rev-vdW-DF2": -1.32, "r²SCAN+rVV10": -1.5, "optB88-vdW": -1.3, "RPBE": -1.31}}, "rise_of_the_top_from_the_clean_face_eV": {"r²SCAN+rVV10": 0.36, "optB88-vdW": 0.54, "RPBE": 1.06, "signs": "agree"}, "rates": {"about": "By transition-state theory, at kT/h over the highest in free energy of the top and the two sides, with no tunnelling, diffusion or count of equivalent paths. Where two fragments meet, a constant is per site, and is to be multiplied by both coverages. The adsorbate's atoms vibrate harmonically on a rigid slab, with imaginary modes and those under 50 cm⁻¹ raised to that, which understates the entropy of what is loosely bound. They leave out the layer's own vibrations and the entropy of its arrangements.", "°C": [200, 300, 400], "forward": {"rev-vdW-DF2_zero_point_change_to_the_top_eV": -0.04, "rev-vdW-DF2_prefactor_over_the_top_at_300_°C_per_s": "4.6e+11", "log10_rate_constant_per_s": {"rev-vdW-DF2": [4.6, 5.9, 6.7], "r²SCAN+rVV10": [6.1, 7.1, 7.8], "optB88-vdW": [3.0, 4.5, 5.6], "RPBE": [-3.4, -0.8, 1.1], "range": [9.5, 7.9, 6.7], "range_without_RPBE": [3.1, 2.6, 2.2]}}, "backward": {"rev-vdW-DF2_zero_point_change_to_the_top_eV": -0.06, "rev-vdW-DF2_prefactor_over_the_top_at_300_°C_per_s": "2.1e+13", "log10_rate_constant_per_s": {"rev-vdW-DF2": [2.7, 4.6, 6.0], "r²SCAN+rVV10": [1.1, 3.3, 4.9], "optB88-vdW": [2.4, 4.4, 5.8], "RPBE": [2.7, 4.6, 6.0], "range": [1.6, 1.3, 1.1], "range_without_RPBE": [1.6, 1.3, 1.1]}}, "from_the_gas": {"about": "Of an ideal gas that is trapped at every collision, and then either leaves or takes this step, on 15 sites a nm². It assumes a free way to where the path begins, which may be a ready hole in the layer, so the real chance may be orders of magnitude lower.", "collisions_per_site_and_s_at_10_Pa": [8400.0, 7600.0, 7000.0], "log10_chance_per_collision_if_the_way_in_is_free": {"rev-vdW-DF2": [-8.7, -7.9, -7.3], "r²SCAN+rVV10": [-6.8, -6.4, -6.0], "optB88-vdW": [-8.4, -7.7, -7.1], "RPBE": [-24.0, -20.5, -18.1], "range": [17.2, 14.1, 12.1], "range_without_RPBE": [1.9, 1.5, 1.3]}}}, "in_rev-vdW-DF2": {"apart": {"Si3H8*": "it lies clear of the slab", "H*": "H to 1 Si and 1 W", "SiH3SiHSiH3*": "Si to 1 Si"}, "along_the_path": {"before": {"eV_against_the_top_on_the_structures_mesh": -0.62, "parting_Si5–H7_Å": 1.6, "bonded": "H to 1 Si"}, "top": {"eV_against_the_top_on_the_structures_mesh": 0.0, "parting_Si5–H7_Å": 1.88, "bonded": "Si to 1 Si; H to 1 Si"}, "after": {"eV_against_the_top_on_the_structures_mesh": -0.72, "parting_Si5–H7_Å": 3.1, "bonded": "Si to 1 Si; H to 2 Si"}}, "at_the_top": {"bonds_to_the_slab_Å": {"Si5–Si(s)": [2.57], "H7–Si(s)": [1.63]}, "own_bonds_Å": {"Si1–H2": 1.49, "Si1–H3": 1.48, "Si1–H4": 1.5, "Si1–Si5": 2.37, "Si5–H6": 1.5, "Si5–H7": 1.88, "Si5–Si8": 2.37, "Si8–H9": 1.49, "Si8–H10": 1.5, "Si8–H11": 1.48}, "bader_charge_e": -0.02, "bader_charges_e": {"Si1": 2.12, "Si5": 0.67, "Si8": 2.11}, "work_function_eV": {"the_layer_alone": 6.47, "with_it": 5.74}, "wavenumbers_cm-1": "592i 44 59 75 105 127 132 154 196 214 381 398 435 490 494 539 639 681 809 835 853 904 913 916 926 1508 2133 2135 2149 2185 2196 2210 2222", "to_the_nearest_spectators_Å": ["H7–F(l) 2.23", "H6–F(l) 2.56", "H3–F(l) 2.60"], "structure_Å": "Si1 0.00 0.00 2.94; H2 -1.23 0.73 2.54; H3 1.20 0.87 2.98; H4 -0.21 -0.61 4.29; Si5 0.35 -1.98 1.69; H6 -0.94 -2.73 1.57; H7 1.42 -2.63 0.28; Si8 1.78 -3.26 3.09; H9 3.10 -2.57 3.24; H10 1.05 -3.22 4.39; H11 1.94 -4.67 2.64; Si(s) 0.70 -1.69 -0.84; F(l) 3.48 -1.83 0.58; F(l) -2.04 -3.99 -0.37; F(l) 3.10 0.92 1.21"}}, "notes": ["In RPBE the reactant lies above the free molecule at this structure, so barriers and rates from that state mean little there."], "notes_on_the_results": {"doubts": ["Si3H8*, with the layer, moves an atom of the slab by about 1.49 Å, so it doesn't simply lie on the face as that was cut.", "H*, with the layer, moves an atom of the slab by about 1.73 Å, so it doesn't simply lie on the face as that was cut.", "SiH3SiHSiH3*, with the layer, moves an atom of the slab by about 1.44 Å, so it doesn't simply lie on the face as that was cut.", "The top, with the layer, moves an atom of the slab by about 1.28 Å, so it doesn't simply lie on the face as that was cut."]}, "run_times": ["a search for a fragment's layers with the learned potential PET-MAD (113 atoms): 4,293 s on 16 vCPUs (AMD EPYC).", "anneals by molecular dynamics, and relaxations with a learned potential, and not DFT (102 atoms): 101 s on one shared H100.", "relaxations with a learned potential, and not DFT (102 atoms): 2 s on one shared H100.", "rev-vdW-DF2 relaxation of a slab in our DFT code, 5 runs (102 atoms): 71 to 160 s each on 16 vCPUs (AMD EPYC).", "rev-vdW-DF2 single point on a slab in our DFT code, with a search for lower electronic states, 4 runs (102 to 113 atoms): 28 to 366 s each on 16 vCPUs (AMD EPYC, Intel Xeon).", "a search for a fragment's poses with the learned potential PET-MAD (95 atoms): 637 s on 16 vCPUs (AMD EPYC).", "a search for a step's saddles with the learned potential PET-MAD, 2 runs (95 to 113 atoms): 1,570 to 1,803 s each on 16 vCPUs (AMD EPYC).", "a search for a fragment's poses among spectators with the learned potential PET-MAD (113 atoms): 1,012 s on 16 vCPUs (AMD EPYC).", "rev-vdW-DF2 search for a saddle and its ends in our DFT code, with the learned potential PET-MAD choosing the steps (113 atoms): 616 s on 16 vCPUs (AMD EPYC).", "r²SCAN+rVV10 single point on a slab in our DFT code, with a search for lower electronic states, 2 runs (102 to 113 atoms): 124 to 134 s each on 16 vCPUs (AMD EPYC).", "optB88-vdW single point on a slab in our DFT code, with a search for lower electronic states, 2 runs (102 to 113 atoms): 45 to 49 s each on 16 vCPUs (AMD EPYC, Intel Xeon).", "RPBE single point on a slab in our DFT code, with a search for lower electronic states, 2 runs (102 to 113 atoms): 51 to 69 s each on 16 vCPUs (Intel Xeon).", "rev-vdW-DF2 force constants of an adsorbate by finite differences in our DFT code, 2 runs (113 atoms): 376 to 461 s each on 16 vCPUs (AMD EPYC)."]}